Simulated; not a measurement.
{"formula": "FeIr3", "space_group": "Pm-3m", "property": "magnetic moments under pressure", "method": {"name": "r²SCAN, from cells of slightly less and more volume with the shape and atoms relaxed, at 0 K", "program": "dft", "known_error": "In our tests of r²SCAN on three strongly magnetic metals, the net moment's fall with pressure was within 12% of the measured one in two of them, but three times too small in YFe₂, and in 29 crystals whose d ln m/d ln V was 1 or more, another meta-GGA found no magnetic order in half, and typically differed by a factor of two in the rest."}, "notes": ["The values leave out spin–orbit coupling.", "The remaining notes are on the crystal's structure and ground state.", "A real form can lie above another if it is made at high pressure or temperature. DFT can also misrank two forms, as r²SCAN puts rutile above anatase, and hcp Co above bcc.", "r²SCAN puts the magnetic metals Cr, Fe and Co too low in energy beside many of their compounds, so one that has been made can seem unstable, most of all where that element is among its competing phases.", "r²SCAN can give a metal moments that are too large, or that the real one lacks, and can choose the wrong order."], "caution": "The crystal's structure or ground state is in some doubt; see the notes after the results.", "structure": {"cell": {"a": 3.806}, "sites": [["Fe", "1a", 0, 0, 0], ["Ir", "3c", 0, 0.5, 0.5]], "relaxed_in": "r²SCAN", "starting_structure": "a calculated one from the Materials Project"}, "values": {"log_moment_slope_with_log_volume": 0.81, "hydrostatic_bulk_modulus_GPa": 305}, "ground_state": {"method": "r²SCAN", "program": "dft", "energy_above_hull_meV_per_atom": 31, "magnetic_order": "antiferromagnetic"}, "notes_on_the_results": {"notes": ["With 2% less and more volume (steps of 0.02 in ln V), and the shape and atoms relaxed, in the same magnetic order, the pressure changes by +6.39 and −5.81 GPa, which is a bulk modulus of 305 GPa.", "The integral of the spin density's size, which is 0.92 μB per atom, changes by −1.67% when squeezed and by +1.55% when stretched, so d ln m/d ln V is 0.81.", "The remaining notes are on the crystal's structure and ground state.", "Another structure of this formula, one from the Materials Project in space group I4/mmm, lies 16 meV per atom below the crystal.", "In its magnetic order, a distortion strains the crystal by up to 0.6%, which is averaged out in the structure that is given."]}, "run_times": {"this_property": ["r²SCAN relaxation in a fixed cell, 5 runs (8 atoms, 810 k-points, spin-polarised, 1 step): 10 to 36 s each on 16 vCPUs, summing to 1.7 min."]}}